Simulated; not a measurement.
{"reaction": "[Cu(H₂O)₄]⁺ + C₆H₄NO₂⁻ ⇌ [Cu(C₆H₄NO₂)(H₂O)] + 3 H₂O", "what": "Binding of C₆H₄NO₂⁻, to give Cu(I) with 1 × picolinate, at a net charge of 0", "ligand": {"name": "picolinate", "as_a_neutral_molecule": "C₆H₅NO₂", "SMILES_without_its_movable_protons,_and_with_its_donors_numbered": "[n:1]1ccccc1C([O-:2])=[O:3]"}, "about": "An equilibrium in water at 25 °C and infinite dilution, of the sort that decides what wet etches, cleans and polishes dissolve and keep in solution. A complex here has one central atom, and is given in its lowest form found, with whatever number of bound waters that has. Ions and ligands are crossed to fill series, so many of these species would really precipitate, polymerise or react further, or form too slowly to be seen, and none of that is considered.", "series": ["Binding of C₆H₄NO₂⁻, to give M(I) with 1 × picolinate, at a net charge of 0", "Binding of L, with a charge of −1, to give Cu(I) with 1 × L, at a net charge of 0", "Binding of C₆H₄NO₂⁻, to give Cu(I) with n × picolinate, at a net charge of +1 − n"], "method": {"solvent": "There are two models of the water, both inside a continuum. The fuller one gives each solute 12 explicit outer waters, beyond any that are bound to its centre. The other has no outer waters. The continuum has no hydrogen bonds, and hydrates small or highly charged ions too weakly, so without outer waters a reaction that neutralises charge is often too favourable by many powers of ten.", "structures": "The learned potential OrbMol-v2, with a cheap continuum and corrections from DFT, searched the number of bound waters, the donors, the protons' places, the shape and the conformation. The lowest forms were then relaxed in B3LYP-D4 by PySCF, in C-PCM water with SMD's radii, with def2-SVP on H to F, def2-TZVP on heavier atoms (less the main groups' f functions), and diffuse functions on N, chalcogens and halogens. They were ranked by their free energy in ωB97M-V, the main method, less 8 kJ/mol for each bound water, which is our estimate of its gain from outer waters. The lowest was given outer waters, as were any close second and any likely form with one or two more bound waters, which may last only among outer ones. The lowest of those was then taken, by that method and the potential's vibrations, or by DFT's own where those were in doubt. It's used in every method. The model with no outer waters uses the form from which that cluster was begun, which needn't be its own lowest. Except under its clusters, a species is described below as it is with no outer waters.", "outer_waters": "The learned potential searched about 250 arrangements of the outer waters on that form, and B3LYP-D4 relaxed the whole of the likeliest cluster in which the solute keeps its protons and ligands. Its vibrations are from one-sided differences of DFT's forces, less the potential's estimate of their anharmonic error. A solute X has the chemical potential of X(H₂O)₁₂, less that of (H₂O)₁₂ at a twelfth of the liquid's concentration. One minimum so stands for the liquid's many arrangements. Bound waters may come off as it relaxes, which leaves more than 12 outer ones, and those further ones are subtracted at water's own chemical potential. The solute's conformation isn't searched again among the waters, so it may keep an inner hydrogen bond that they would really open. A free ligand, or an ion with only water's ligands, usually has the mean of two or three independent searches. Any CCSD(T) value with outer waters is ωB97M-V's, plus what CCSD(T) changes in the reaction without them, in which each proton is for this counted as H₃O⁺ less H₂O. There is none if a species has another form among the waters.", "free_energies": "All methods share the terms for nuclear motion: a rigid rotor with B3LYP-D4's unscaled harmonic vibrations, from differences of its forces, with Grimme's free-rotor entropy for modes under about 100 cm⁻¹. Small imaginary wavenumbers, which waters' nearly free turns often give, count as real. The terms include the spin's multiplicity and the symmetry number, which for a complex and its clusters is that of its donors on the nearest ideal polyhedron, halved if it's chiral and its ligand isn't. A linear complex has the whole molecule's, if that is larger. Other forms, conformers and orbital degeneracy aren't counted. Solutes are at 1 mol/L, and water is the pure liquid.", "energies": "Final energies are single points by PySCF, in the def2-TZVPD basis with density fitting, in SMD's continuum of water at 25 °C, with SMD18's radii for Br and I and at least 2 Å for each metal. Elements past Kr have def2's scalar-relativistic core potentials, and there is no other relativity, no spin–orbit coupling and no counterpoise correction. The second continuum is C-PCM, with 1.2 times the van der Waals radii (1.32 Å for H, and at least 2.4 Å for metals) and no surface tensions. The values in a vacuum are on the same structures. There most ions with two or more negative charges don't bind their last electrons, which only the basis holds in. CCSD(T) is a composite estimate of its basis limit in a vacuum, with ωB97M-V's solvation energy added: Hartree–Fock in quadruple zeta, MP2's correlation extrapolated from triple and quadruple zeta (both by PySCF), and Psi4's DLPNO-CCSD(T) less its local MP2 in triple zeta, with its normal cut-offs, but for a tight one on pairs and looser ones on triples. The bases are jun-cc-pV(n+d)Z for H, B to F and Al to Cl, cc-pwCVnZ for the d block, and aug-cc-pwCVnZ less its highest diffuse shell for the heavier p block, with core potentials from Cu on. The d block's outer cores and the heavier p block's d shells are correlated, and other cores are frozen. On 14 small reactions of ours, the local approximation was 0.014 eV (0.6% of their mean size) from canonical CCSD(T) on average, and at most 0.04 eV (3%), and bound every complex a little too weakly.", "water": "With outer waters, a water molecule's chemical potential is the step from (H₂O)₁₂ to (H₂O)₁₃, by the means of about 16 searches of each. Without them, it's that of one molecule in the continuum, at 55.34 mol/L.", "properties": "Charges, spins and Wiberg's bond orders are of ωB97M-V's orbitals in SMD, in intrinsic atomic orbitals that are built on the free atoms' Hartree–Fock orbitals. The frontier levels are that calculation's too, where the lowest empty one is often a diffuse state, and the dipole is about the centre of mass.", "tests": "Of 464 species that were searched again with twice the starts, 13 came out over 14 kJ/mol lower with outer waters, which is 2.5 powers of ten in a constant, and 13 as much higher. The largest fall was 25 kJ/mol. Of 925 searches of outer waters on ions that had several, 1 ended over 25 kJ/mol above their middle one, or the lower of two. Such a stray is left out, but wouldn't be noticed in a complex with a ligand, which nearly always has only one. In 189 reactions with no outer waters, ωB97M-V/def2-QZVPPD was 2.9 kJ/mol from the main method on average (4.2% of their free energies' mean size). In 189 reactions with no outer waters, ωB97M-V by Psi4 was 0.9 kJ/mol from the main method on average (1.3% of their free energies' mean size).", "runs": "The runs below include those on rival forms, whose warnings needn't apply to the forms that are used."}, "doubts": ["Some of these results are doubtful; see the notes after them."], "results": [{"model": "with 12 outer waters", "equation": "[Cu(H₂O)₄]⁺ + C₆H₄NO₂⁻ ⇌ [Cu(C₆H₄NO₂)(H₂O)] + 3 H₂O", "known_error": "Against 553 binding constants that were measured, or follow from measured constants, ωB97M-V's values with 12 outer waters were 2.5 powers of ten off on average (50% of their mean size), with a mean error of +1.8. The other methods' average misses were: PBE0-D3(BJ) 3.3, r²SCAN-D4 2.9, CCSD(T) 2.5 (on 131). Between like-charged cases that differ only in the ion or the ligand, the 2741 changes were off by 67% of their measured mean size, and 92% of the 1754 of a power of ten or more had the right sign. Within one oxidation state, the 2708 changes were off by 67% of their measured mean size, and 92% of the 1736 of a power of ten or more had the right sign. The check of ωB97M-V, whose marks were 2 powers of ten, 50% and 85%, was missed. For the 172 with a ligand that we class, like this one, as binding by two donors, the mean error was +2.3, with a standard deviation of 1.8. For the 47 with this case's charges, the mean error was +0.0, with a standard deviation of 2.1. For the 5 with this ion, the mean error was −1.1, with a standard deviation of 1.3. For the 3 with this ligand, the mean error was +1.9.", "scatter": "Independent searches of one solute's outer waters scatter by about 6 kJ/mol, which here is a standard deviation of about 1.4 in the value.", "log₁₀ K of binding": {"ωB97M-V": 5.1, "PBE0-D3(BJ)": 7.3, "r²SCAN-D4": 8.0, "CCSD(T)": 8.5}, "agreement": "The 4 methods agree in sign, and span 3.4, or 67% of ωB97M-V's value. They share the structures and the model of the water, whose errors aren't in that spread."}, {"model": "with no outer waters", "equation": "[Cu(H₂O)₄]⁺ + C₆H₄NO₂⁻ ⇌ [Cu(C₆H₄NO₂)(H₂O)] + 3 H₂O", "known_error": "Against 553 binding constants that were measured, or follow from measured constants, ωB97M-V's values with no outer waters were 9.3 powers of ten off on average (185% of their mean size), with a mean error of +9.3. The other methods' average misses were: PBE0-D3(BJ) 10.0, r²SCAN-D4 10.1, LC-ωPBE-D3(BJ) 10.4, CCSD(T) 9.1 (on 188). Between like-charged cases that differ only in the ion or the ligand, the 2741 changes were off by 121% of their measured mean size, and 93% of the 1754 of a power of ten or more had the right sign. Within one oxidation state, the 2708 changes were off by 120% of their measured mean size, and 93% of the 1736 of a power of ten or more had the right sign. The check of ωB97M-V, whose marks were 2 powers of ten, 50% and 85%, was missed. For the 172 with a ligand that we class, like this one, as binding by two donors, the mean error was +9.8, with a standard deviation of 4.6. For the 47 with this case's charges, the mean error was +7.4, with a standard deviation of 4.2. For the 5 with this ion, the mean error was +1.9, with a standard deviation of 2.8. For the 3 with this ligand, the mean error was +7.0.", "log₁₀ K of binding": {"ωB97M-V": 11.2, "PBE0-D3(BJ)": 12.6, "r²SCAN-D4": 13.9, "LC-ωPBE-D3(BJ)": 13.7, "CCSD(T)": 14.6}, "agreement": "The 5 methods agree in sign, and span 3.4, or 30% of ωB97M-V's value. They share the structures and the model of the water, whose errors aren't in that spread.", "in_another_continuum": {"ωB97M-V in C-PCM": 12.7}}], "free_energy's_parts_kJ_per_mol": {"ωB97M-V energy in a vacuum": -411.8, "ωB97M-V SMD solvation": 370.1, "B3LYP-D4 nuclear motion, with spin and symmetry": -22.4, "total with no outer waters": -64.1, "ωB97M-V change to the model with outer waters": 34.9, "total with 12 outer waters": -29.2}, "species": [{"species": "[Cu(H₂O)₄]⁺", "spin": "singlet", "coordination_number": 4, "shape": "tetrahedral", "bonds_to_the_centre": [{"donor": "H₂O", "B3LYP-D4_lengths_Å": [2.13, 2.135, 2.158, 2.171], "ωB97M-V_bond_orders": [0.12, 0.11, 0.1, 0.1]}], "ωB97M-V_charges_e": {"Cu": 0.76, "H₂O, on average": 0.06}, "most_positive_proton": {"on": "O", "ωB97M-V_charge_e": 0.43, "B3LYP-D4_bond_length_Å": 0.97}, "ωB97M-V_levels_eV": {"highest filled": -8.526, "lowest empty": 0.333}, "ωB97M-V_dipole_D": 4.19, "ωB97M-V_SMD_solvation_energy_kJ_per_mol": -285.2, "CCSD_T1_diagnostic": 0.0129, "B3LYP-D4_zero_point_energy_kJ_per_mol": 247.7, "B3LYP-D4_symmetric_stretch_of_the_bonds_to_the_centre_cm⁻¹": 277, "symmetry_number": 12, "searched": {"relaxations by the learned potential": 264, "constitutions ranked by DFT": 9, "forms that DFT began to relax": 6}, "other_forms": [{"form": "[Cu(H₂O)₃]⁺", "spin": "singlet", "shape": "T-shaped", "donors": {"H₂O": 3}, "free_energy_above_it_with_no_outer_waters_kJ_per_mol": {"ωB97M-V": -3.2, "PBE0-D3(BJ)": -3.8, "r²SCAN-D4": -4.4, "LC-ωPBE-D3(BJ)": -6.5}}, {"form": "[Cu(H₂O)₂]⁺", "spin": "singlet", "shape": "linear", "donors": {"H₂O": 2}, "free_energy_above_it_with_no_outer_waters_kJ_per_mol": {"ωB97M-V": -0.9, "PBE0-D3(BJ)": -2.3, "r²SCAN-D4": 0.8, "LC-ωPBE-D3(BJ)": -6.2}}], "forms_compared_with_outer_waters": {"about": "Each is from its own search, and as DFT left it. Their free energies are by ωB97M-V and the learned potential's vibrations, and are unsure by about 10 kJ/mol. ", "forms": [{"form": "[Cu(H₂O)₄]⁺", "spin": "singlet", "shape": "tetrahedral", "donors": {"H₂O": 4}, "free_energy_kJ_per_mol": 0}, {"form": "[Cu(H₂O)₃]⁺", "spin": "singlet", "shape": "trigonal planar", "donors": {"H₂O": 3}, "free_energy_kJ_per_mol": 6}]}, "its_clusters_with_outer_waters": [{"hydrogen_bonds_given_to_the_outer_waters": 8, "hydrogen_bonds_taken_from_them": 4, "ωB97M-V_charge_on_them_e": 0.31, "B3LYP-D4_bonds_to_the_centre_Å": {"H₂O": [2.062, 2.175, 2.176, 2.201]}, "ωB97M-V_chemical_potential_less_that_with_no_outer_waters_kJ_per_mol": -1.8}, {"hydrogen_bonds_given_to_the_outer_waters": 8, "hydrogen_bonds_taken_from_them": 4, "ωB97M-V_charge_on_them_e": 0.32, "B3LYP-D4_bonds_to_the_centre_Å": {"H₂O": [2.064, 2.183, 2.183, 2.208]}, "ωB97M-V_chemical_potential_less_that_with_no_outer_waters_kJ_per_mol": -3.8}]}, {"species": "C₆H₄NO₂⁻", "spin": "singlet", "ωB97M-V_most_negative_donor's_charge_e": -0.77, "ωB97M-V_levels_eV": {"highest filled": -9.471, "lowest empty": 0.878}, "ωB97M-V_dipole_D": 15.02, "ωB97M-V_SMD_solvation_energy_kJ_per_mol": -305.9, "CCSD_T1_diagnostic": 0.015, "B3LYP-D4_zero_point_energy_kJ_per_mol": 238.0, "symmetry_number": 1, "searched": {"relaxations by the learned potential": 176, "constitutions ranked by DFT": 1, "forms that DFT began to relax": 3}, "its_clusters_with_outer_waters": [{"hydrogen_bonds_given_to_the_outer_waters": 0, "hydrogen_bonds_taken_from_them": 5, "ωB97M-V_charge_on_them_e": -0.36, "ωB97M-V_chemical_potential_less_that_with_no_outer_waters_kJ_per_mol": -7.6}, {"hydrogen_bonds_given_to_the_outer_waters": 0, "hydrogen_bonds_taken_from_them": 6, "ωB97M-V_charge_on_them_e": -0.41, "ωB97M-V_chemical_potential_less_that_with_no_outer_waters_kJ_per_mol": -10.1}, {"hydrogen_bonds_given_to_the_outer_waters": 0, "hydrogen_bonds_taken_from_them": 5, "ωB97M-V_charge_on_them_e": -0.38, "ωB97M-V_chemical_potential_less_that_with_no_outer_waters_kJ_per_mol": -8.5}]}, {"species": "[Cu(C₆H₄NO₂)(H₂O)]", "spin": "singlet", "coordination_number": 3, "shape": "distorted T-shaped", "opposite_each_other": ["H₂O and ring N of C₆H₄NO₂"], "bonds_to_the_centre": [{"donor": "ring N of C₆H₄NO₂", "B3LYP-D4_lengths_Å": [1.947], "ωB97M-V_bond_orders": [0.23]}, {"donor": "carboxyl O of C₆H₄NO₂", "B3LYP-D4_lengths_Å": [2.222], "ωB97M-V_bond_orders": [0.07]}, {"donor": "H₂O", "B3LYP-D4_lengths_Å": [1.959], "ωB97M-V_bond_orders": [0.18]}], "ωB97M-V_charges_e": {"Cu": 0.73, "C₆H₄NO₂": -0.83, "H₂O": 0.1}, "most_positive_proton": {"on": "O", "ωB97M-V_charge_e": 0.442, "B3LYP-D4_bond_length_Å": 0.972}, "ωB97M-V_levels_eV": {"highest filled": -8.506, "lowest empty": 0.324}, "ωB97M-V_dipole_D": 14.61, "ωB97M-V_SMD_solvation_energy_kJ_per_mol": -128.6, "CCSD_T1_diagnostic": 0.0177, "B3LYP-D4_zero_point_energy_kJ_per_mol": 307.8, "symmetry_number": 1, "searched": {"relaxations by the learned potential": 220, "constitutions ranked by DFT": 22, "forms that DFT began to relax": 9}, "other_forms": [{"form": "[Cu(C₆H₄NO₂)(H₂O)₃]", "spin": "singlet", "shape": "tetrahedral", "donors": {"ring N of C₆H₄NO₂": 1, "H₂O": 3}, "free_energy_above_it_with_no_outer_waters_kJ_per_mol": {"ωB97M-V": 32.7, "PBE0-D3(BJ)": 33.0, "r²SCAN-D4": 26.7, "LC-ωPBE-D3(BJ)": 38.6}}], "B3LYP-D4_harmonic_wavenumbers_cm⁻¹": "117i 55 64 69 124 157 176 207 276 390 410 426 430 457 528 585 664 707 710 772 841 851 930 1002 1047 1048 1069 1106 1149 1192 1298 1330 1402 1463 1499 1583 1607 1630 1656 3204 3214 3225 3235 3745 3814", "B3LYP-D4_atoms_Å": "Cu 0.000 0.000 0.000; N -0.294 -1.882 0.406; C -0.902 -2.762 -0.407; C -1.084 -4.098 -0.051; C -0.618 -4.530 1.190; C 0.015 -3.612 2.032; C 0.162 -2.291 1.611; C 0.845 -1.244 2.491; O 1.273 -1.613 3.606; O 0.928 -0.071 2.018; H -1.252 -2.382 -1.369; H -1.584 -4.778 -0.742; H -0.744 -5.569 1.501; H 0.394 -3.908 3.009; O 0.118 1.764 -0.844; H 0.048 2.518 -0.235; H -0.513 1.943 -1.560", "forms_compared_with_outer_waters": {"about": "Each is from its own search, and as DFT left it. Their free energies are by ωB97M-V and the learned potential's vibrations, and are unsure by about 10 kJ/mol. ", "forms": [{"form": "[Cu(C₆H₄NO₂)(H₂O)]", "spin": "singlet", "shape": "T-shaped", "donors": {"ring N of C₆H₄NO₂": 1, "carboxyl O of C₆H₄NO₂": 1, "H₂O": 1}, "free_energy_kJ_per_mol": 0}, {"form": "[Cu(C₆H₄NO₂)(H₂O)₂]", "spin": "singlet", "shape": "tetrahedral", "donors": {"ring N of C₆H₄NO₂": 1, "carboxyl O of C₆H₄NO₂": 1, "H₂O": 2}, "free_energy_kJ_per_mol": 11}]}, "its_clusters_with_outer_waters": [{"hydrogen_bonds_given_to_the_outer_waters": 2, "hydrogen_bonds_taken_from_them": 4, "ωB97M-V_charge_on_them_e": -0.08, "B3LYP-D4_bonds_to_the_centre_Å": {"ring N of C₆H₄NO₂": [1.938], "carboxyl O of C₆H₄NO₂": [2.276], "H₂O": [1.933]}, "ωB97M-V_chemical_potential_less_that_with_no_outer_waters_kJ_per_mol": -3.8}], "the_first_cluster's_B3LYP-D4_atoms_Å": "Cu 0.000 0.000 0.000; N 0.112 -1.882 0.449; C 0.151 -2.865 -0.466; C 0.188 -4.213 -0.107; C 0.182 -4.549 1.246; C 0.140 -3.525 2.195; C 0.107 -2.200 1.764; C 0.068 -1.049 2.757; O 0.016 -1.323 3.975; O 0.096 0.125 2.271; H 0.150 -2.561 -1.514; H 0.221 -4.977 -0.886; H 0.210 -5.594 1.561; H 0.134 -3.741 3.262; O -0.175 1.790 -0.709; H -1.087 2.154 -0.545; H 0.081 1.927 -1.666; O -0.035 4.099 3.539; H -0.664 3.453 3.132; H 0.205 4.719 2.811; O -0.052 0.808 5.668; H 0.567 1.454 5.292; H -0.016 0.042 5.037; O -3.414 -0.158 -0.535; H -3.174 0.774 -0.340; H -2.762 -0.443 -1.192; O -2.519 2.036 5.279; H -2.324 2.980 5.480; H -1.675 1.570 5.490; O -1.743 4.724 5.585; H -1.245 4.895 6.398; H -1.058 4.617 4.879; O 0.890 2.108 -3.112; H 1.779 2.359 -2.753; H 0.593 2.878 -3.621; O 1.882 3.202 0.496; H 2.024 2.780 1.378; H 1.097 2.733 0.129; O 1.903 2.102 3.053; H 1.309 2.823 3.359; H 1.290 1.361 2.853; O -1.741 2.132 2.642; H -2.164 2.050 3.532; H -1.115 1.373 2.576; O 3.253 2.653 -1.830; H 2.891 2.883 -0.940; H 3.747 3.437 -2.115; O -2.616 2.444 0.129; H -2.414 2.411 1.102; H -3.098 3.269 -0.030; O 0.736 5.565 1.311; H 1.213 4.774 0.952; H 1.424 6.231 1.459"}], "notes_on_the_results": {"doubts": ["[Cu(C₆H₄NO₂)(H₂O)]: It has an imaginary wavenumber of 117i cm⁻¹, which was counted as real, so it may not be a minimum."]}, "run_times": ["a search by a learned potential (OrbMol-v2, with a cheap continuum), with single points by B3LYP-D4 in C-PCM water in PySCF, 3 runs (3 to 16 atoms): 18 to 95 s each on 8 vCPUs (AMD EPYC, Intel Xeon).", "relaxation of the likeliest forms by B3LYP-D4 in C-PCM water, in PySCF, 3 runs (3 to 13 atoms): 17 to 305 s each on 4 vCPUs (AMD EPYC).", "a search by a learned potential (OrbMol-v2, with a cheap continuum), with single points and forces by B3LYP-D4 in C-PCM water in PySCF (13 atoms): 83 s on 8 vCPUs (AMD EPYC).", "vibrations by B3LYP-D4 in C-PCM water, in PySCF, 5 runs (3 to 13 atoms): 5 to 374 s each on 4 vCPUs (AMD EPYC).", "def2-TZVPD single points in PySCF, in four functionals in SMD water, and in ωB97M-V also in C-PCM and a vacuum, 8 runs (3 to 23 atoms): 11 to 1,578 s each on 4 vCPUs (AMD EPYC).", "a search of outer waters by a learned potential (OrbMol-v2, with a cheap continuum), 9 runs (46 to 59 atoms): 643 to 1,418 s each on 32 vCPUs (AMD EPYC, Intel Xeon).", "relaxation with outer waters by B3LYP-D4 in C-PCM water, in PySCF, 9 runs (46 to 59 atoms): 387 to 1,405 s each on 16 vCPUs (AMD EPYC, Intel Xeon).", "def2-TZVPD single points in PySCF, in three functionals in SMD water, 7 runs (46 to 49 atoms): 637 to 1,025 s each on 16 vCPUs (AMD EPYC, Intel Xeon).", "vibrations with outer waters by B3LYP-D4 in C-PCM water, in PySCF, 12 runs (49 to 53 atoms): 1,102 to 3,601 s each on 32 vCPUs (AMD EPYC, Intel Xeon).", "a search by a learned potential (OrbMol-v2, with a cheap continuum), with single points and forces by B3LYP-D4 in C-PCM water in PySCF (23 atoms): 705 s on 16 vCPUs (AMD EPYC).", "relaxation of the likeliest forms by B3LYP-D4 in C-PCM water, in PySCF, 2 runs (17 to 23 atoms): 128 to 1,049 s each on 8 vCPUs (Intel Xeon).", "vibrations by B3LYP-D4 in C-PCM water, in PySCF, 2 runs (17 to 23 atoms): 270 to 684 s each on 16 vCPUs (AMD EPYC).", "def2-TZVPD single points in PySCF, in three functionals in SMD water, 2 runs (53 to 59 atoms): 1,127 to 1,424 s each on 32 vCPUs (AMD EPYC)."]}